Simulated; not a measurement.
{"step": "Rh(Me-amd)(CO)* → Rh(Me-amd)* + CO*", "abbreviations": {"Me-amd": "N,N'-dimethylacetamidinate, C4H9N2"}, "face": "MnP-type RhSi(011)", "about": "Part of a network of reactions for the thermal atomic layer deposition of RhSi on itself. The slab was cut from the crystal at rev-vdW-DF2's lattice (a = 5.570, b = 3.107, c = 6.393 Å), and is 7.0 Å thick, with its lowest 50% of atoms held and Si outermost. In rev-vdW-DF2 it had the lowest surface energy of 38 endings of 9 low-index faces that aren't polar, each in its smallest cell, at chemical potentials midway between those of the film's equilibria with its two neighbouring solids. In rev-vdW-DF2's tests of this slab with Cl, CO and an adatom, a finer k-mesh than the energies' moved an energy of adsorption by up to 0.02 eV (1.2%), and more held layers by 0.05 eV (3.8%), where the percentages are of those energies' mean size. The film is taken to be this form of the crystal, though it may grow in another, or be amorphous.", "method": "Plane-wave PAW DFT in our DFT code. rev-vdW-DF2 made the structures and vibrations, from starts that learned potentials proposed, and r²SCAN+rVV10, optB88-vdW and RPBE are single points on those structures. optB88-vdW is close kin to rev-vdW-DF2, so their agreement shows little, and RPBE has no dispersion, so it binds large fragments too weakly. A star marks what is adsorbed. Each fragment is alone in its cell on a clean face, where a film that grows is crowded and rough. Energies are electronic, with no zero-point energy unless they say so. The slab is Rh48Si48, with its lowest 48 atoms held, in a cell of 1.58 nm² by 25 Å, with a dipole correction. Its k-mesh is 2×2 shifted for structures and 2×2 shifted for energies, which are extrapolated from a Gaussian smearing of 0.2 eV. Each energy had a search for lower electronic states. rev-vdW-DF2's also tested for a magnet, and the other methods have spin only where it found one. Wavenumbers are with the slab held still, so by the reduced mass the stretch of a bond to one of its atoms is too low, by up to about half where that atom is much the lighter. Reactants and products are each at their lowest found, and apart, from runs that aren't among those timed here. Atoms count as bonded within 1.22 times the sum of their covalent radii plus 0.1 Å, and hollows of different stacking aren't told apart.", "search": "The learned potential PET-MAD began 18 scans and 40 guesses with the bonds half made, and refined the lowest, which it also tried at 24 other places. Another learned potential climbed from 32 copies of the lowest tops. DFT tried 2 of the lowest paths, and a lower one may exist. Moves between sites and conformers are taken to be faster than the step. One calculator jumped between all these structures, which is the likely cause of any warning on its trajectory's energy.", "known_errors": ["Against 15 barriers of small molecules on Ru, Rh, Ir and NiAl, derived from measurements (three are those of functionals that match molecular beams, one of them RPBE), the mean absolute error was 0.41 eV (46% of the mean size) in rev-vdW-DF2, 0.50 (55%) in r²SCAN+rVV10, 0.35 (39%) in optB88-vdW and 0.16 (18%) in RPBE. On average rev-vdW-DF2 put the 7 from the gas 0.56 eV (77%) too low, the 5 splittings on the surface 0.29 eV (31%) too low and the 3 recombinations 0.28 eV (22%) too high. In rev-vdW-DF2, 29 differences between them of over 0.2 eV (0.87 on average) were 58% off, and 86% had the right sign. So rev-vdW-DF2 missed our pass mark (0.2 eV and 25%, with differences under 50% off and 85% right in sign). RPBE met it. Trends between faces are barely tested. No measured case had a halogen, a precursor or a large ligand, or was on Mo or a silicide.", "In all 26 whole reactions that were checked against tabulated enthalpies (of metal halides, carbonyls and RuO₄), all four methods put the way from the gaseous precursor to the film too far uphill, by a mean 1.6 to 1.9 eV a molecule (47% to 57% of the mean size). Their spread doesn't show this error, and how it's shared among the steps is unknown.", "A random 162 steps were searched again on PET-MAD alone, about three times as hard and from another seed. In rev-vdW-DF2 its top was over 0.1 eV lower (about 14% of a typical barrier) in 24, and that much higher in 11. Only 10 of the lower ones were converged saddles that lead to the products, and those were at most 0.5 eV lower.", "As a test of the program alone, VASP made r²SCAN+rVV10 single points on the same structures for 1099 steps of smaller fragments without spin. Its barriers differed from our DFT code's by a mean 0.004 eV (0.6% of their mean size), and by at most 0.03."], "outcome": "The top is a saddle that was converged on DFT's forces, with a negative curvature along its mode. DFT relaxations from its two sides gave the structures before and after it. Those could stop at 0.05 eV/Å, so either may be a shelf and no true minimum.", "top_above_the_reactants_eV": {"rev-vdW-DF2": 1.22, "r²SCAN+rVV10": 1.35, "optB88-vdW": 1.19, "RPBE": 1.18, "range": "0.17 eV, 14% of their mean size (0.16 eV without RPBE)"}, "reaction_energy_eV": {"rev-vdW-DF2": 0.56, "r²SCAN+rVV10": 0.67, "optB88-vdW": 0.54, "RPBE": 0.53, "range": "0.14 eV, 24% of their mean size (0.13 eV without RPBE)", "signs": "agree"}, "rates": {"about": "By transition-state theory, at kT/h over the highest in free energy of the top and the two sides, with no tunnelling, diffusion or count of equivalent paths. Where two fragments meet, a constant is per site, and is to be multiplied by both coverages. The adsorbate's atoms vibrate harmonically on a rigid slab, with imaginary modes and those under 50 cm⁻¹ raised to that, which understates the entropy of what is loosely bound.", "°C": [200, 300, 400], "forward": {"rev-vdW-DF2_zero_point_change_to_the_top_eV": -0.03, "rev-vdW-DF2_prefactor_over_the_top_at_300_°C_per_s": "2.8e+12", "log10_rate_constant_per_s": {"rev-vdW-DF2": [-0.3, 2.0, 3.6], "r²SCAN+rVV10": [-1.7, 0.8, 2.6], "optB88-vdW": [0.1, 2.3, 3.8], "RPBE": [0.2, 2.3, 3.9], "range": [1.9, 1.5, 1.3], "range_without_RPBE": [1.8, 1.5, 1.2]}}, "backward": {"rev-vdW-DF2_zero_point_change_to_the_top_eV": -0.03, "rev-vdW-DF2_prefactor_over_the_top_at_300_°C_per_s": "7.3e+12", "log10_rate_constant_per_s": {"rev-vdW-DF2": [6.1, 7.3, 8.1], "r²SCAN+rVV10": [5.8, 7.1, 8.0], "optB88-vdW": [6.2, 7.4, 8.2], "RPBE": [6.2, 7.4, 8.3], "range": [0.4, 0.3, 0.3], "range_without_RPBE": [0.4, 0.3, 0.2]}}}, "in_rev-vdW-DF2": {"apart": {"Rh(Me-amd)(CO)*": "Rh to 4 Rh and 2 Si; N to 1 Rh; N to 1 Si", "Rh(Me-amd)*": "Rh to 4 Rh and 2 Si; N to 1 Si", "CO*": "C to 2 Rh"}, "along_the_path": {"before": {"eV_against_the_top_on_the_structures_mesh": -1.2, "parting_Rh1–C17_Å": 1.85, "bonded": "Rh to 4 Rh and 2 Si; N to 1 Rh; N to 1 Si"}, "top": {"eV_against_the_top_on_the_structures_mesh": 0.0, "parting_Rh1–C17_Å": 3.76, "bonded": "Rh to 4 Rh and 2 Si; N to 1 Si; C to 2 Rh"}, "after": {"eV_against_the_top_on_the_structures_mesh": -0.6, "parting_Rh1–C17_Å": 5.22, "bonded": "Rh to 4 Rh and 2 Si; N to 1 Si; C to 2 Rh"}}, "at_the_top": {"bonds_to_the_slab_Å": {"Rh1–Si(s)": [2.28, 2.37], "Rh1–Rh(s)": [2.72, 2.73, 2.83, 2.98], "N12–Si(s)": [1.82], "C17–Rh(s)": [1.99, 2.34]}, "own_bonds_Å": {"Rh1–N6": 2.11, "C2–N6": 1.47, "N6–C7": 1.33, "C7–C8": 1.51, "C7–N12": 1.36, "N12–C13": 1.47, "C17–O18": 1.17}, "bader_charge_e": -1.21, "bader_charges_e": {"Rh1": -0.33, "C2": 0.31, "N6": -1.07, "C7": 1.0, "C8": 0.01, "N12": -1.4, "C13": 0.32, "C17": 0.83, "O18": -1.11}, "work_function_eV": {"clean": 4.84, "with_it": 4.06}, "d_band_centre_of_the_bonded_atoms_when_clean_eV": -2.07, "largest_move_of_a_slab_atom_Å": 0.38, "wavenumbers_cm-1": "84i 47 58 67 85 91 111 134 161 178 186 198 208 246 255 260 308 331 341 375 420 512 543 641 822 960 997 1021 1079 1090 1106 1120 1154 1331 1352 1375 1408 1410 1427 1440 1443 1451 1460 1485 1848 2912 2916 2932 2974 2975 2992 3027 3035 3074", "structure_Å": "Rh1 0.00 0.00 0.90; C2 1.52 1.72 2.84; H3 1.08 2.41 2.12; H4 0.87 1.69 3.73; H5 2.51 2.11 3.13; N6 1.61 0.39 2.21; C7 2.46 -0.49 2.73; C8 3.09 -0.23 4.07; H9 2.45 0.39 4.71; H10 4.05 0.31 3.93; H11 3.31 -1.16 4.60; N12 2.85 -1.60 2.05; C13 3.58 -2.68 2.74; H14 3.72 -3.50 2.02; H15 3.00 -3.07 3.59; H16 4.58 -2.36 3.08; C17 -2.50 -2.80 1.10; O18 -2.19 -2.91 2.22; Si(s) -0.05 0.05 -1.47; Rh(s) 0.16 2.43 -0.81; Rh(s) 0.67 -2.17 -0.79; Rh(s) -2.00 -1.19 -0.52; Rh(s) 2.24 0.48 -0.57; Si(s) -1.80 1.26 0.28; Si(s) 2.85 -1.69 0.23; Rh(s) -3.59 -3.52 -0.41"}}, "run_times": ["a search for a fragment's poses with the learned potential PET-MAD (114 atoms): 1,212 s on 16 vCPUs (AMD EPYC).", "a search for a step's saddles with the learned potential PET-MAD (114 atoms): 2,180 s on 16 vCPUs (AMD EPYC).", "rev-vdW-DF2 search for a saddle and its ends in our DFT code, with the learned potential PET-MAD choosing the steps (114 atoms): 1,380 s on 16 vCPUs (AMD EPYC).", "rev-vdW-DF2 relaxation of a slab in our DFT code (96 atoms): 34 s on 16 vCPUs (AMD EPYC).", "rev-vdW-DF2 single point on a slab in our DFT code, with a search for lower electronic states, 3 runs (96 to 114 atoms): 30 to 1,065 s each on 16 vCPUs (AMD EPYC, Intel Xeon).", "r²SCAN+rVV10 single point on a slab in our DFT code, with a search for lower electronic states, 2 runs (96 to 114 atoms): 138 to 247 s each on 16 vCPUs (AMD EPYC, Intel Xeon).", "optB88-vdW single point on a slab in our DFT code, with a search for lower electronic states, 2 runs (96 to 114 atoms): 26 to 53 s each on 16 vCPUs (AMD EPYC).", "RPBE single point on a slab in our DFT code, with a search for lower electronic states, 2 runs (96 to 114 atoms): 19 to 28 s each on 16 vCPUs (AMD EPYC).", "searches for saddles and their ends with a learned potential, and not DFT (114 atoms): 35 s on one shared H100.", "rev-vdW-DF2 force constants of an adsorbate by finite differences in our DFT code, 3 runs (114 atoms): 1,112 to 3,255 s each on 16 vCPUs (Intel Xeon)."]}